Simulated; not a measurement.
{"series": "Ions by the loss of O from SO2X, in the gas", "what_changes": "the ligand X", "about": "These values are gathered from the members' own records, and the series may have further members that aren't given here. A pair of members is compared in the methods that have both. The methods disagree on it if two put it in opposite orders, each by more than any stated margin, and it's otherwise too close to tell if one is within that margin. Signs are counted likewise. A percentage is null where the mean size is within the margin. Agreement between methods doesn't show that they're right.", "quantities": [{"quantity": "the threshold at 0 K of dissociative attachment, with the electron on what is lost, in eV", "methods_and_checks": ["A threshold is the least energy that an electron has to bring for the parts at rest, with no barrier or resonance calculated, and a negative one means that the step gives out energy. Single points in PySCF, in a triple-zeta basis with diffuse functions (quadruple zeta for CCSD(T)), on ωB97X-D3(BJ) structures, with a shared spin–orbit shift and, unless the value is vertical, zero-point energy. A member may never have been made. Each ion has the lowest form that any start reached. Other isomers weren't searched for, and may lie lower. Thresholds of attachment aren't checked against measurements."], "members": [{"member": "e⁻ + HSO2 → S(O)H + O⁻ (X = H)", "ωB97M-V": 2.26, "PBE0-D3(BJ)": 2.44, "r²SCAN-D4": 2.53, "B2GP-PLYP-D3(BJ)": 2.37, "CCSD(T)": 2.35}, {"member": "e⁻ + SO2F → SOF + O⁻ (X = F)", "ωB97M-V": 2.12, "PBE0-D3(BJ)": 2.31, "r²SCAN-D4": 2.41, "B2GP-PLYP-D3(BJ)": 2.18, "CCSD(T)": 2.22}, {"member": "e⁻ + SO2Cl → SOCl + O⁻ (X = Cl)", "ωB97M-V": 2.1, "PBE0-D3(BJ)": 2.26, "r²SCAN-D4": 2.35, "B2GP-PLYP-D3(BJ)": 2.17, "CCSD(T)": 2.2}, {"member": "e⁻ + SO2Br → SOBr + O⁻ (X = Br)", "ωB97M-V": 2.22, "PBE0-D3(BJ)": 2.34, "r²SCAN-D4": 2.43, "B2GP-PLYP-D3(BJ)": 2.28, "CCSD(T)": 2.3}, {"member": "e⁻ + SO2(OH) → SO(OH) + O⁻ (X = OH, hydroxo)", "ωB97M-V": 2.24, "PBE0-D3(BJ)": 2.43, "r²SCAN-D4": 2.53, "B2GP-PLYP-D3(BJ)": 2.31, "CCSD(T)": 2.36}], "agreement": {"margin": 0.05, "all methods": {"on_each_member's_sign": {"agree": 5, "disagree": 0}, "on_each_pair's_order": {"agree": 5, "disagree": 0, "too_close_to_tell": 5}}, "PBE0-D3(BJ) against ωB97M-V": {"on_each_member's_sign": {"agree": 5, "disagree": 0}, "on_each_pair's_order": {"agree": 5, "disagree": 0, "too_close_to_tell": 5}, "mean_difference": 0.168, "mean_absolute_difference_as_percent_of_the_mean_size": 7.7, "mean_absolute_difference_in_changes_between_members_as_percent_of_their_mean_size": 38.6}, "r²SCAN-D4 against ωB97M-V": {"on_each_member's_sign": {"agree": 5, "disagree": 0}, "on_each_pair's_order": {"agree": 5, "disagree": 0, "too_close_to_tell": 5}, "mean_difference": 0.262, "mean_absolute_difference_as_percent_of_the_mean_size": 12.0, "mean_absolute_difference_in_changes_between_members_as_percent_of_their_mean_size": 45.5}, "B2GP-PLYP-D3(BJ) against ωB97M-V": {"on_each_member's_sign": {"agree": 5, "disagree": 0}, "on_each_pair's_order": {"agree": 6, "disagree": 0, "too_close_to_tell": 4}, "mean_difference": 0.074, "mean_absolute_difference_as_percent_of_the_mean_size": 3.4, "mean_absolute_difference_in_changes_between_members_as_percent_of_their_mean_size": 25.0}, "CCSD(T) against ωB97M-V": {"on_each_member's_sign": {"agree": 5, "disagree": 0}, "on_each_pair's_order": {"agree": 6, "disagree": 0, "too_close_to_tell": 4}, "mean_difference": 0.098, "mean_absolute_difference_as_percent_of_the_mean_size": 4.5, "mean_absolute_difference_in_changes_between_members_as_percent_of_their_mean_size": 20.5}}}, {"quantity": "the threshold at 0 K of dissociative ionisation, in eV", "methods_and_checks": ["A threshold is the least energy that an electron has to bring for the parts at rest, with no barrier or resonance calculated, and a negative one means that the step gives out energy. Single points in PySCF, in a triple-zeta basis with diffuse functions (quadruple zeta for CCSD(T)), on ωB97X-D3(BJ) structures, with a shared spin–orbit shift and, unless the value is vertical, zero-point energy. A member may never have been made. Each ion has the lowest form that any start reached. Other isomers weren't searched for, and may lie lower. The check that follows covers only the members that are marked as within it. On 16 measured thresholds of dissociative ionisation (of halomethanes, three hydrides and three carbonyls), ωB97M-V is off by a mean of 0.25 eV (2.1%), which passes the limit of 3% that was set beforehand, as do its trends."], "members": [{"member": "e⁻ + HSO2 → S(O)H⁺ + O + 2 e⁻ (X = H)", "ωB97M-V": 13.71, "PBE0-D3(BJ)": 14.03, "r²SCAN-D4": 14.27, "B2GP-PLYP-D3(BJ)": 13.73, "CCSD(T)": 13.64}, {"member": "e⁻ + SO2F → SOF⁺ + O + 2 e⁻ (X = F)", "ωB97M-V": 13.33, "PBE0-D3(BJ)": 13.64, "r²SCAN-D4": 13.84, "B2GP-PLYP-D3(BJ)": 13.36, "CCSD(T)": 13.33}, {"member": "e⁻ + SO2Cl → SOCl⁺ + O + 2 e⁻ (X = Cl)", "ωB97M-V": 13.06, "PBE0-D3(BJ)": 13.28, "r²SCAN-D4": 13.45, "B2GP-PLYP-D3(BJ)": 13.05, "CCSD(T)": 13.05}, {"member": "e⁻ + SO2Br → SOBr⁺ + O + 2 e⁻ (X = Br)", "ωB97M-V": 13.06, "PBE0-D3(BJ)": 13.2, "r²SCAN-D4": 13.35, "B2GP-PLYP-D3(BJ)": 12.99, "CCSD(T)": 13.0}, {"member": "e⁻ + SO2(OH) → SO(OH)⁺ + O + 2 e⁻ (X = OH, hydroxo)", "ωB97M-V": 12.46, "PBE0-D3(BJ)": 12.73, "r²SCAN-D4": 12.92, "B2GP-PLYP-D3(BJ)": 12.47, "CCSD(T)": 12.49}], "agreement": {"margin": 0.05, "all methods": {"on_each_member's_sign": {"agree": 5, "disagree": 0}, "on_each_pair's_order": {"agree": 9, "disagree": 0, "too_close_to_tell": 1}}, "PBE0-D3(BJ) against ωB97M-V": {"on_each_member's_sign": {"agree": 5, "disagree": 0}, "on_each_pair's_order": {"agree": 9, "disagree": 0, "too_close_to_tell": 1}, "mean_difference": 0.252, "mean_absolute_difference_as_percent_of_the_mean_size": 1.9, "mean_absolute_difference_in_changes_between_members_as_percent_of_their_mean_size": 16.2}, "r²SCAN-D4 against ωB97M-V": {"on_each_member's_sign": {"agree": 5, "disagree": 0}, "on_each_pair's_order": {"agree": 9, "disagree": 0, "too_close_to_tell": 1}, "mean_difference": 0.442, "mean_absolute_difference_as_percent_of_the_mean_size": 3.4, "mean_absolute_difference_in_changes_between_members_as_percent_of_their_mean_size": 23.8}, "B2GP-PLYP-D3(BJ) against ωB97M-V": {"on_each_member's_sign": {"agree": 5, "disagree": 0}, "on_each_pair's_order": {"agree": 9, "disagree": 0, "too_close_to_tell": 1}, "mean_difference": -0.004, "mean_absolute_difference_as_percent_of_the_mean_size": 0.2, "mean_absolute_difference_in_changes_between_members_as_percent_of_their_mean_size": 8.3}, "CCSD(T) against ωB97M-V": {"on_each_member's_sign": {"agree": 5, "disagree": 0}, "on_each_pair's_order": {"agree": 9, "disagree": 0, "too_close_to_tell": 1}, "mean_difference": -0.022, "mean_absolute_difference_as_percent_of_the_mean_size": 0.3, "mean_absolute_difference_in_changes_between_members_as_percent_of_their_mean_size": 9.4}}}, {"quantity": "the threshold at 0 K of dissociative attachment, with the electron on what remains, in eV", "methods_and_checks": ["A threshold is the least energy that an electron has to bring for the parts at rest, with no barrier or resonance calculated, and a negative one means that the step gives out energy. Single points in PySCF, in a triple-zeta basis with diffuse functions (quadruple zeta for CCSD(T)), on ωB97X-D3(BJ) structures, with a shared spin–orbit shift and, unless the value is vertical, zero-point energy. A member may never have been made. Each ion has the lowest form that any start reached. Other isomers weren't searched for, and may lie lower. Thresholds of attachment aren't checked against measurements."], "members": [{"member": "e⁻ + HSO2 → S(O)H⁻ + O (X = H)", "ωB97M-V": 2.51, "PBE0-D3(BJ)": 2.68, "r²SCAN-D4": 2.93, "B2GP-PLYP-D3(BJ)": 2.54, "CCSD(T)": 2.48}, {"member": "e⁻ + SO2F → SOF⁻ + O (X = F)", "ωB97M-V": 2.25, "PBE0-D3(BJ)": 2.46, "r²SCAN-D4": 2.74, "B2GP-PLYP-D3(BJ)": 2.27, "CCSD(T)": 2.26}, {"member": "e⁻ + SO2Cl → SOCl⁻ + O (X = Cl)", "note": "The singlet of SOCl⁻ lies too close to its triplet to be sure of its spin.", "ωB97M-V": 1.76, "PBE0-D3(BJ)": 1.89, "r²SCAN-D4": 2.05, "B2GP-PLYP-D3(BJ)": 1.65, "CCSD(T)": 1.73}, {"member": "e⁻ + SO2Br → SOBr⁻ + O (X = Br)", "note": "The singlet of SOBr⁻ lies too close to its triplet to be sure of its spin.", "ωB97M-V": 1.67, "PBE0-D3(BJ)": 1.78, "r²SCAN-D4": 1.96, "B2GP-PLYP-D3(BJ)": 1.58, "CCSD(T)": 1.63}, {"member": "e⁻ + SO2(OH) → SO(OH)⁻ + O (X = OH, hydroxo)", "ωB97M-V": 2.7, "PBE0-D3(BJ)": 2.9, "r²SCAN-D4": 3.16, "B2GP-PLYP-D3(BJ)": 2.71, "CCSD(T)": 2.69}], "agreement": {"margin": 0.05, "all methods": {"on_each_member's_sign": {"agree": 5, "disagree": 0}, "on_each_pair's_order": {"agree": 10, "disagree": 0}}, "PBE0-D3(BJ) against ωB97M-V": {"on_each_member's_sign": {"agree": 5, "disagree": 0}, "on_each_pair's_order": {"agree": 10, "disagree": 0}, "mean_difference": 0.164, "mean_absolute_difference_as_percent_of_the_mean_size": 7.5, "mean_absolute_difference_in_changes_between_members_as_percent_of_their_mean_size": 9.6}, "r²SCAN-D4 against ωB97M-V": {"on_each_member's_sign": {"agree": 5, "disagree": 0}, "on_each_pair's_order": {"agree": 10, "disagree": 0}, "mean_difference": 0.39, "mean_absolute_difference_as_percent_of_the_mean_size": 17.9, "mean_absolute_difference_in_changes_between_members_as_percent_of_their_mean_size": 20.3}, "B2GP-PLYP-D3(BJ) against ωB97M-V": {"on_each_member's_sign": {"agree": 5, "disagree": 0}, "on_each_pair's_order": {"agree": 10, "disagree": 0}, "mean_difference": -0.028, "mean_absolute_difference_as_percent_of_the_mean_size": 2.4, "mean_absolute_difference_in_changes_between_members_as_percent_of_their_mean_size": 13.9}, "CCSD(T) against ωB97M-V": {"on_each_member's_sign": {"agree": 5, "disagree": 0}, "on_each_pair's_order": {"agree": 10, "disagree": 0}, "mean_difference": -0.02, "mean_absolute_difference_as_percent_of_the_mean_size": 1.1, "mean_absolute_difference_in_changes_between_members_as_percent_of_their_mean_size": 4.3}}}]}